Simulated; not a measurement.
{"step": "CH4* → CH3* + H*", "face": "ε-TaN(10-11)", "about": "Part of a network of reactions for the thermal atomic layer deposition of TaN on itself. The slab was cut from the crystal at rev-vdW-DF2's lattice (a = 5.210, c = 2.913 Å), and is 9.2 Å thick, with its lowest 58% of atoms held and N outermost. In rev-vdW-DF2 it had the lowest surface energy of 12 endings with the film's own formula, of 4 low-index faces that aren't polar, each in its smallest cell. In rev-vdW-DF2's tests of this slab with Cl, CO and an adatom, a finer k-mesh than the energies' moved an energy of adsorption by up to 0.02 eV (0.7%), a wider cell (where the site was the same) by 0.006 eV (0.3%), and more held layers by 0.03 eV (1.1%), where the percentages are of those energies' mean size. Vibrations are taken on a rigid slab, so by the reduced mass the stretch of a bond to one of its N, other than H's, can be a quarter or more too low. The film is taken to be this form of the crystal, though it may grow in another, or be amorphous.", "method": "Plane-wave PAW DFT in our DFT code. rev-vdW-DF2 made the structures and vibrations, from starts that learned potentials proposed, and r²SCAN+rVV10, optB88-vdW and RPBE are single points on those structures. optB88-vdW is close kin to rev-vdW-DF2, so their agreement shows little, and RPBE has no dispersion, so it binds large fragments too weakly. A star marks what is adsorbed. Each fragment is alone in its cell on a clean face, where a film that grows is crowded and rough. Energies are electronic, with no zero-point energy unless they say so. The slab is Ta48N48, with its lowest 56 atoms held, in a cell of 1.12 nm² by 25 Å, with a dipole correction. Its k-mesh is 2×2 shifted for structures and 3×3 shifted for energies, which are extrapolated from a Gaussian smearing of 0.2 eV. Each energy had a search for lower electronic states. rev-vdW-DF2's also tested for a magnet, and the other methods have spin only where it found one. Wavenumbers are with the slab held still, so by the reduced mass the stretch of a bond to one of its atoms is too low, by up to about half where that atom is much the lighter. Reactants and products are each at their lowest found, and apart, from runs that aren't among those timed here. Free molecules and solids were relaxed in rev-vdW-DF2 too, in cells and meshes of their own, and each method has one cutoff for them and the slab. Atoms count as bonded within 1.22 times the sum of their covalent radii plus 0.1 Å, and hollows of different stacking aren't told apart.", "search": "The learned potential PET-MAD began 18 scans and 40 guesses with the bonds half made, and refined the lowest, which it also tried at 24 other places. Another learned potential climbed from 32 copies of the lowest tops. DFT tried 4 of the lowest paths, and a lower one may exist. Moves between sites and conformers are taken to be faster than the step. One calculator jumped between all these structures, which is the likely cause of any warning on its trajectory's energy.", "known_errors": ["Against 15 barriers of small molecules on Ru, Rh, Ir and NiAl, derived from measurements (three are those of functionals that match molecular beams, one of them RPBE), the mean absolute error was 0.41 eV (46% of the mean size) in rev-vdW-DF2, 0.50 (55%) in r²SCAN+rVV10, 0.35 (39%) in optB88-vdW and 0.16 (18%) in RPBE. On average rev-vdW-DF2 put the 7 from the gas 0.56 eV (77%) too low, the 5 splittings on the surface 0.29 eV (31%) too low and the 3 recombinations 0.28 eV (22%) too high. In rev-vdW-DF2, 29 differences between them of over 0.2 eV (0.87 on average) were 58% off, and 86% had the right sign. So rev-vdW-DF2 missed our pass mark (0.2 eV and 25%, with differences under 50% off and 85% right in sign). RPBE met it. Trends between faces are barely tested. No measured case had a halogen, a precursor or a large ligand, or was on Mo or a silicide.", "A random 162 steps were searched again on PET-MAD alone, about three times as hard and from another seed. In rev-vdW-DF2 its top was over 0.1 eV lower (about 14% of a typical barrier) in 24, and that much higher in 11. Only 10 of the lower ones were converged saddles that lead to the products, and those were at most 0.5 eV lower.", "As a test of the program alone, VASP made r²SCAN+rVV10 single points on the same structures for 1099 steps of smaller fragments without spin. Its barriers differed from our DFT code's by a mean 0.004 eV (0.6% of their mean size), and by at most 0.03."], "outcome": "The top is a saddle that was converged on DFT's forces, with a negative curvature along its mode. DFT relaxations from its two sides gave the structures before and after it. Those could stop at 0.05 eV/Å, so either may be a shelf and no true minimum.", "top_above_the_reactants_eV": {"rev-vdW-DF2": 0.32, "r²SCAN+rVV10": 0.31, "optB88-vdW": 0.35, "RPBE": 0.4, "range": "0.09 eV, 26% of their mean size (0.04 eV without RPBE)"}, "top_above_the_free_molecule_eV": {"rev-vdW-DF2": -0.11, "r²SCAN+rVV10": -0.23, "optB88-vdW": -0.11, "RPBE": 0.38, "range": "0.61 eV, 294% of their mean size (0.12 eV without RPBE)", "signs": "differ, but only by RPBE's"}, "reaction_energy_eV": {"rev-vdW-DF2": -0.82, "r²SCAN+rVV10": -0.89, "optB88-vdW": -0.85, "RPBE": -0.73, "range": "0.16 eV, 19% of their mean size (0.07 eV without RPBE)", "signs": "agree"}, "rates": {"about": "By transition-state theory, at kT/h over the highest in free energy of the top and the two sides, with no tunnelling, diffusion or count of equivalent paths. Where two fragments meet, a constant is per site, and is to be multiplied by both coverages. The adsorbate's atoms vibrate harmonically on a rigid slab, with imaginary modes and those under 50 cm⁻¹ raised to that, which understates the entropy of what is loosely bound.", "°C": [200, 300, 400], "forward": {"rev-vdW-DF2_zero_point_change_to_the_top_eV": -0.12, "rev-vdW-DF2_prefactor_over_the_top_at_300_°C_per_s": "1.4e+12", "log10_rate_constant_per_s": {"rev-vdW-DF2": [10.0, 10.4, 10.7], "r²SCAN+rVV10": [10.2, 10.5, 10.8], "optB88-vdW": [9.7, 10.1, 10.5], "RPBE": [9.2, 9.7, 10.1], "range": [1.0, 0.8, 0.7], "range_without_RPBE": [0.5, 0.4, 0.3]}}, "backward": {"rev-vdW-DF2_zero_point_change_to_the_top_eV": -0.01, "rev-vdW-DF2_prefactor_over_the_top_at_300_°C_per_s": "9.0e+12", "log10_rate_constant_per_s": {"rev-vdW-DF2": [0.9, 3.0, 4.5], "r²SCAN+rVV10": [0.2, 2.5, 4.0], "optB88-vdW": [0.2, 2.4, 4.0], "RPBE": [1.0, 3.1, 4.6], "range": [0.8, 0.7, 0.6], "range_without_RPBE": [0.7, 0.6, 0.5]}}, "from_the_gas": {"about": "Of an ideal gas that is trapped at every collision, and then either leaves or takes this step, on 15 sites a nm².", "collisions_per_site_and_s_at_10_Pa": [20000.0, 18000.0, 17000.0], "log10_chance_per_collision": {"rev-vdW-DF2": [-0.4, -0.5, -0.6], "r²SCAN+rVV10": [0.0, -0.1, -0.2], "optB88-vdW": [-0.4, -0.6, -0.7], "RPBE": [-5.4, -4.7, -4.2], "range": [5.4, 4.6, 4.0], "range_without_RPBE": [0.4, 0.5, 0.5]}}}, "in_rev-vdW-DF2": {"apart": {"CH4*": "C to 1 Ta; H to 1 Ta", "CH3*": "C to 1 Ta", "H*": "H to 2 Ta"}, "along_the_path": {"before": {"eV_against_the_top_on_the_structures_mesh": -0.34, "parting_C1–H4_Å": 1.12, "bonded": "C to 1 Ta; H to 1 Ta"}, "top": {"eV_against_the_top_on_the_structures_mesh": 0.0, "parting_C1–H4_Å": 1.44, "bonded": "C to 1 Ta; H to 1 Ta"}, "after": {"eV_against_the_top_on_the_structures_mesh": -1.05, "parting_C1–H4_Å": 2.57, "bonded": "C to 1 Ta; H to 2 Ta"}}, "at_the_top": {"bonds_to_the_slab_Å": {"C1–Ta(s)": [2.36], "H4–Ta(s)": [1.88]}, "own_bonds_Å": {"C1–H2": 1.11, "C1–H3": 1.1, "C1–H5": 1.1}, "bader_charge_e": -0.37, "bader_charges_e": {"C1": -0.34, "H2": 0.03, "H3": 0.04, "H4": -0.13, "H5": 0.04}, "work_function_eV": {"clean": 4.28, "with_it": 4.1}, "d_band_centre_of_the_bonded_atoms_when_clean_eV": 0.78, "largest_move_of_a_slab_atom_Å": 0.09, "wavenumbers_cm-1": "1060i 110 133 153 382 465 786 967 1183 1360 1400 1737 2902 2993 3019", "structure_Å": "C1 0.00 0.00 1.69; H2 0.14 1.05 2.02; H3 -1.08 -0.23 1.63; H4 0.85 -0.69 0.76; H5 0.45 -0.64 2.47; Ta(s) 0.56 0.67 -0.50"}}, "notes": ["No barrier was sought between the gas and its adsorbed state."], "run_times": ["a search for a fragment's poses with the learned potential PET-MAD (101 atoms): 201 s on 16 vCPUs (AMD EPYC).", "a search for a step's saddles with the learned potential PET-MAD (101 atoms): 1,113 s on 16 vCPUs (Intel Xeon).", "rev-vdW-DF2 search for a saddle and its ends in our DFT code, with the learned potential PET-MAD choosing the steps, 2 runs (101 atoms): 683 to 1,524 s each on 16 vCPUs (AMD EPYC).", "rev-vdW-DF2 relaxation of a slab in our DFT code (96 atoms): 72 s on 16 vCPUs (AMD EPYC).", "rev-vdW-DF2 single point on a slab in our DFT code, with a search for lower electronic states, 3 runs (96 to 101 atoms): 51 to 1,028 s each on 16 vCPUs (AMD EPYC, Intel Xeon).", "r²SCAN+rVV10 single point on a slab in our DFT code, with a search for lower electronic states, 2 runs (96 to 101 atoms): 514 to 813 s each on 16 vCPUs (Intel Xeon).", "optB88-vdW single point on a slab in our DFT code, with a search for lower electronic states, 2 runs (96 to 101 atoms): 78 to 177 s each on 16 vCPUs (AMD EPYC, Intel Xeon).", "RPBE single point on a slab in our DFT code, with a search for lower electronic states, 2 runs (96 to 101 atoms): 96 to 153 s each on 16 vCPUs (AMD EPYC, Intel Xeon).", "searches for saddles and their ends with a learned potential, and not DFT (101 atoms): 18 s on one shared H100.", "rev-vdW-DF2 force constants of an adsorbate by finite differences in our DFT code (101 atoms): 681 s on 16 vCPUs (AMD EPYC)."]}